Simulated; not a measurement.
{"formula": "YbIn2", "space_group": "P6_3/mmc", "property": "relaxed structure and formation energy", "method": {"name": "r²SCAN", "program": "dft", "known_error": "On alloys and other crystals with few anions or none in our tests, it missed measured formation enthalpies by 0.05 eV per atom and volumes by 1.5% on average."}, "notes": ["A learned potential took the relaxation's first steps, and DFT finished it. No distortion of lower symmetry was looked for, except any that an order of spins or orbitals brings, so the crystal may be unstable against one.", "The hull is built from a list of measured and predicted phases of these elements, in the same method. Most of those were relaxed by a learned potential and then loosely by DFT, which in a few left the potential's cell as it was.", "The states at the Fermi level are averaged over about 0.1 eV.", "The formation energy is relative to fcc Yb and tetragonal In.", "r²SCAN binds trivalent Yb too weakly, by about 0.6 eV for each Yb atom beyond its usual error, and divalent YbCl₂ by 0.4, in our tests against measurement. It also puts Yb's filled 4f levels too high, which narrows the gap of a compound of divalent Yb or closes it."], "structure": {"cell": {"a": 4.891, "c": 7.58}, "sites": [["Yb", "2b", 0, 0, 0.25], ["In", "4f", "1/3", "2/3", 0.046]], "relaxed_in": "r²SCAN", "before_relaxation": {"source": "a calculated one from the Materials Project", "space_group": "P6_3/mmc", "cell": {"a": 4.935, "c": 7.643}, "sites": [["Yb", "2b", 0, 0, 0.25], ["In", "4f", "1/3", "2/3", 0.0463]]}}, "values": {"formation_energy_eV_per_atom": -0.579, "energy_above_hull_meV_per_atom": 0, "cohesive_energy_eV_per_atom": 2.85, "band_gap_eV": 0.0, "states_at_fermi_level_per_eV_per_atom": 0.31, "unenhanced_sommerfeld_coefficient_mJ_per_K2_per_mol_of_atoms": 0.73, "density_g_per_cm3": 8.52, "volume_Å3_per_atom": 26.17, "magnetic_order": "none", "formation_energy_with_spin_orbit_eV_per_atom": -0.575, "band_gap_with_spin_orbit_eV": 0.0, "states_at_fermi_level_with_spin_orbit_per_eV_per_atom": null, "dimensions_of_bonding": 3, "is_polar": false, "nearest_neighbours_Å": {"In–In": 2.91, "Yb–In": 3.22}, "neighbours": {"Yb": "12 In (6 at 3.22 and 6 at 3.61 Å) and 2 Yb at 3.79 Å", "In": "4 In (3 at 2.91 and 1 at 3.09 Å) and 6 Yb (3 at 3.22 and 3 at 3.61 Å)"}, "lowest_mixture_of_other_formulas": [{"formula": "YbIn3", "space_group": "Pm-3m", "share_of_atoms": 0.667, "formation_energy_eV_per_atom": -0.484, "structure_is_from": "the Materials Project"}, {"formula": "YbIn", "space_group": "Pm-3m", "share_of_atoms": 0.333, "formation_energy_eV_per_atom": -0.619, "structure_is_from": "the Materials Project"}], "energy_above_that_mixture_meV_per_atom": -49}, "notes_on_the_results": {"notes": ["The values with spin–orbit coupling rest on a further run, with no atom moved. All the others leave it out. The states vary steeply with energy near the Fermi level, so their average can be far from the density at that level itself.", "Learned potentials relaxed some other structures of this formula and put them higher, and DFT didn't calculate them, so one may still be lower. The nearest are in space groups P6/mmm and Imma, and are estimated to lie about 40 and 40 meV per atom higher.", "The relaxed crystal is itself among the listed phases, one from the Materials Project, and the Materials Project or the COD lists a sample in its space group.", "No lower state came from starting with parallel spins."]}, "run_times": {"relaxation_and_ground_state": ["r²SCAN single point, 5 runs (6 atoms): from 8 s (245 k-points, light settings) to 27 s (245 k-points, spin-polarised, light settings) on 4 vCPUs (AMD EPYC), summing to 79 s.", "r²SCAN relaxation (6 atoms, 320 k-points, 5 steps): 42 s on 4 vCPUs (AMD EPYC).", "r²SCAN single point with band energies (6 atoms, 384 k-points, bands at 138 k-points): 19 s on 4 vCPUs (AMD EPYC).", "r²SCAN single point with density of states (6 atoms, 144 k-points, 1,152-point k-mesh for the density of states): 16 s on 4 vCPUs (AMD EPYC).", "r²SCAN+SOC single point with density of states (6 atoms, 144 k-points, 1,152-point k-mesh for the density of states): 37 s on 16 vCPUs (AMD EPYC).", "Together these used 20 vCPU-minutes."]}}